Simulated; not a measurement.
{"formula": "BaSrCoO4", "space_group": "P2_1/m", "property": "altermagnetism and spin splitting", "method": {"name": "r²SCAN+U (U = 2.3 eV on Co)", "program": "dft", "known_error": "Its classing of a given order agreed with a second analysis for all 137 antiferromagnets in our tests, so it is as sure as the calculated order and structure."}, "notes": ["These values belong to the calculated collinear order, which may well not be the real one, and another order would have others.", "In the calculated order, spins are opposed in half of the Co–Co pairs at 4.49 Å and in half at 5.33 Å. The real crystal's pattern can be another.", "The remaining notes are on the crystal's structure and ground state.", "In our tests on oxides, the gap in r²SCAN with a U missed measured ones by 0.5 eV on average, and was about as often too wide as too narrow.", "r²SCAN+U can choose the wrong magnetic order, or give one to a crystal that really has none."], "structure": {"cell": {"a": 5.803, "b": 5.835, "c": 7.318, "beta": 108.9}, "sites": [["Ba", "2e", 0.2086, 0.25, 0.428], ["Sr", "2e", 0.2988, 0.25, 0.961], ["Co", "2e", 0.7378, 0.25, 0.8078], ["O", "2e", 0.9116, 0.25, 0.0573], ["O", "2e", 0.9333, 0.25, 0.6614], ["O", "4f", 0.4695, 0.5119, 0.2428]], "relaxed_in": "r²SCAN+U (U = 2.3 eV on Co)", "starting_structure": "a calculated one from the Alexandria database"}, "values": {"is_altermagnet": false, "largest_spin_moment_within_a_sphere_μB": 2.93}, "ground_state": {"method": "r²SCAN+U", "program": "dft", "energy_above_hull_meV_per_atom": 50, "magnetic_order": "antiferromagnetic"}, "notes_on_the_results": {"notes": ["It isn't an altermagnet, since a translation takes one spin's atoms to the other's, which makes the two spins' bands the same at every k-point. None of the orders that were searched is one."]}}